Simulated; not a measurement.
{"formula": "TmAs", "space_group": "Fm-3m", "property": "relaxed structure and ground state", "method": {"name": "revPBE", "program": "our DFT code", "in_general": "The crystal is relaxed with density functional theory in our DFT code, a plane-wave PAW code, using revPBE, a GGA functional, with spin. DFT starts from a learned potential's guess (PET-MAD or PET-OMat) where that lies near the starting structure, and from the starting structure too where the guess goes far. A few collinear magnetic orders are tried wherever a moment survives, and the relaxation keeps the starting symmetry unless such an order lowers it. All this is at 0 K, for perfectly ordered crystals, without zero-point energy, spin–orbit coupling, a Hubbard U or long-range dispersion forces.", "caveats": ["Holding 4f in the core can leave false steps in formation energy against La and Lu, which keep it in the valence. We haven't measured them in revPBE. A frozen 4f shell overstates the lanthanides' contraction. In our r²SCAN tests against measured cells, insulators' volumes were typically 2% too large with Pr or Nd and 1 to 2% too small with Dy to Tm, against 0.5% too large with Y, La or Lu.", "Our PAW files hold the 4f electrons of Tm in the core, as those of a trivalent ion, so its 4f moments and levels are left out unless a method treats that shell by name."]}, "notes": ["Tm is calculated as trivalent, with its 4f electrons held in the core, so their moment and levels are left out. Its PAW file is pslibrary's, regenerated by Quantum ESPRESSO 7.5's atomic code with an added f projector that was set by agreement with VASP.", "Holding 4f in the core can leave false steps in formation energy against La and Lu, which keep it in the valence. We haven't measured them in revPBE. A frozen 4f shell overstates the lanthanides' contraction. In our r²SCAN tests against measured cells, insulators' volumes were typically 2% too large with Pr or Nd and 1 to 2% too small with Dy to Tm, against 0.5% too large with Y, La or Lu."], "values": {"volume_Å3_per_atom": 24.12, "density_g_per_cm3": 8.39, "formation_energy_eV_per_atom": -1.463, "band_gap_eV": 0.0, "magnetic_order_without_4f_moments": "none"}, "structure": {"cell": {"a": 5.779}, "sites": [["Tm", "4a", 0, 0, 0], ["As", "4b", 0.5, 0.5, 0.5]], "relaxed_in": "revPBE", "starting_structure": "a measured one from the Crystallography Open Database", "before_relaxation": {"space_group": "Fm-3m", "cell": {"a": 5.711}, "sites": [["Tm", "4a", 0, 0, 0], ["As", "4b", 0.5, 0.5, 0.5]]}}, "measured": ["Measured at an unlisted temperature: a = 5.711 Å (Wyckoff, Crystal Structures, volume 1, 1963; COD 9008750). The relaxed volume is 3.6% larger."], "notes_on_the_results": {"notes": ["Relaxed TmAs: space group Fm-3m, 2 atoms in the primitive cell, 24.12 Å³ per atom, 8.39 g/cm³", "Neighbours: Tm has 6 As at 2.89 Å [TmAs₆ octahedron]. As has 6 Tm at 2.89 Å.", "Formation energy: −1.463 eV per atom, from hcp Tm (space group P6_3/mmc) and grey As (space group R-3m).", "Magnetism: no moments. No lower state came from starting with parallel spins. Tm's 4f moment is left out, since its 4f electrons are held in the core.", "Band gap (revPBE): none, so it is a metal. Its electrons could fill whole bands, but these overlap the next by at least 0.87 eV. The density of states at the Fermi level, averaged over about 0.1 eV, is 0.10 per eV per atom."]}, "run_times": {"this_calculation": ["Our DFT code, revPBE single point, 4 runs (2 atoms): from 1 s (6×6×6 k-mesh, spin-polarised) to 4 s (10×10×10 k-mesh, spin-polarised, light settings) on 4 vCPUs, summing to 8 s.", "Our DFT code, revPBE relaxation, 2 runs (2 atoms): 10 s (16×16×16 k-mesh, 4 steps) and 11 s (2,000 k-points, 7 steps) on 4 vCPUs (Intel Xeon).", "Our DFT code, revPBE single point with band energies (2 atoms, 1,024 k-points, bands at 145 k-points): 2 s on 4 vCPUs (AMD EPYC).", "Together these used 2.1 vCPU-minutes."]}}